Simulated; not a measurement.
{"formula": "Ag2(PF6)F2", "space_group": "P-3m1", "property": "orbital make-up of the electronic states", "method": {"name": "r²SCAN, with Löwdin's projections of the states", "program": "our DFT code", "known_error": "In our tests on 61 crystals, our DFT code and VASP agreed within 0.05 eV on a centre and 1 point on a share nine times in ten, but another choice of orbitals often changes a share by 10 to 60% of itself, and typically moves a centre by 0.1 eV, or by 0.3 for an early metal's d and 0.7 for a metal's p."}, "notes": ["Our DFT code projects the states on free atoms' orbitals, made orthogonal by Löwdin's method, and our own script averages over energy, so counts and shares are approximate.", "A shell's centre is the mean energy of the middle 80% of its filled states, over all its element's atoms, and its marks are the means around their 10% and 90% points. Its count includes its share of the bonds, so a formally empty shell has one too.", "What a shell has below the lowest energy that is counted, as in the 2s bands of N, O and F, is left out, so its count can be short.", "Energies are from the Fermi level, and states are counted down to −12 eV. A shell may have gaps between its marks, so its centre is a mean and needn't be a level. Weight in a distant band can pull a mark far out, and the centre too.", "Densities of states are of both spins, and are converged to about 5%, except beside narrow peaks and in dips. Those at the Fermi level are averaged over about 0.1 eV, so beside a steep edge they take in its tail.", "The rest of the states lies in shells that aren't named, such as most elements' outer s, or in no orbital, as between the atoms. Most metals' empty p shells aren't projected on, so their neighbours' counts and shares take in part of that weight.", "The remaining notes are on the crystal's structure and ground state.", "Without a U, r²SCAN can turn an insulating oxide or halide with moments into a metal.", "r²SCAN can give a metal moments that are too large, or that the real one lacks, and can choose the wrong order."], "caution": "The crystal's structure or ground state is in some doubt; see the notes after the results.", "structure": {"cell": {"a": 6.485, "c": 4.21}, "sites": [["Ag", "2d", "1/3", "2/3", 0.2222], ["P", "1a", 0, 0, 0], ["F", "2d", "1/3", "2/3", 0.722], ["F", "6i", 0.1175, 0.8825, 0.2208]], "relaxed_in": "r²SCAN", "starting_structure": "a calculated one from the Alexandria database"}, "values": {"filled_shells": {"Ag 4d": {"electrons_per_atom": 9.6, "centre_eV": -1.99, "lower_mark_eV": -4.1, "upper_mark_eV": -0.9}, "P 3p": {"electrons_per_atom": 0.8, "centre_eV": -8.23, "lower_mark_eV": -8.4, "upper_mark_eV": -7.2}, "F 2p": {"electrons_per_atom": 5.6, "centre_eV": -4.49, "lower_mark_eV": -7.7, "upper_mark_eV": -2.1}}, "states_at_the_fermi_level_per_eV_per_atom": 0.081, "mean_states_per_eV_per_atom_in_ranges_from_the_fermi_level": {"−1.5 to 0 eV": 0.45, "−0.3 to 0 eV": 0.17, "0 to 0.3 eV": 0.093, "0 to 1.5 eV": 0.061}, "shares_at_the_fermi_level_percent": {"Ag 4d": 66, "F 2p": 26, "the rest": 8}, "states_at_the_fermi_level_per_eV_per_atom_of_its_element": {"Ag 4d": 0.29, "P 3p": 0.001, "F 2p": 0.029}}, "ground_state": {"method": "r²SCAN", "program": "our DFT code", "energy_above_hull_meV_per_atom": 78, "magnetic_order": "antiferromagnetic", "kind_of_order_is_decided_in_this_method": false}, "notes_on_the_results": {"notes": ["Within 1.5 eV of the Fermi level the density of states, per eV and atom and averaged over about 0.1 eV, is highest (1.33) at the lower end of that range. Within 1.5 eV of the Fermi level it is lowest (0.000) at the upper end of that range.", "The remaining notes are on the crystal's structure and ground state.", "The magnetic order is undecided, since the lowest states are too close to rank with confidence.", "The ground state's Fermi level lies about 0.6 eV below a gap of about 2.5 eV, with 2 holes between them for every 22 atoms."]}, "run_times": {"this_property": ["Our DFT code, r²SCAN single point with density of states, 2 runs (22 atoms, 960-point k-mesh for the density of states, spin-polarised): 86 s (216 k-points) and 2.4 min (585 k-points) on 16 vCPUs (AMD EPYC)."]}}